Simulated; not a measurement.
{"formula": "NiZrSnS3", "space_group": "P2_1/m", "property": "spin–orbit splittings at the band edges", "method": {"name": "r²SCAN with spin–orbit coupling", "program": "dft", "known_error": "In our tests on 11 semiconductors with no atom heavier than tellurium, r²SCAN's split-off energies were typically 5% under the measured ones (in Carrier and Wei, arXiv:cond-mat/0403409), while its gaps are usually too narrow, and its spin splittings have had only one test against measurement (Sakano et al., arXiv:1205.3005)."}, "notes": ["The bands, and so the gap, were made self-consistent with spin–orbit coupling, with no atom moved.", "The crystal has an inversion, which with time reversal keeps every level twofold, so no band's spins are split.", "Coordinates of k are in the reciprocal axes of the conventional cell."], "caution": "The crystal's structure or ground state is in some doubt; see the notes after the results.", "values": {"r²SCAN_gap_without_the_coupling_eV": 0.32, "r²SCAN_gap_with_the_coupling_eV": 0.32, "valence_top_at": "Γ", "conduction_bottom_at": "near k = (0.04, 0, −0.33)", "valence_spin_splitting_meV": 0, "valence_spin_splitting_coefficient_α_eV_Å": 0, "conduction_spin_splitting_meV": 0, "conduction_spin_splitting_coefficient_α_eV_Å": 0}, "structure": {"cell": {"a": 7.472, "b": 3.654, "c": 9.31, "beta": 107.64}, "sites": [["Ni", "2e", 0.0533, 0.25, 0.1173], ["Zr", "2e", 0.6854, 0.25, 0.6567], ["Sn", "2e", 0.2047, 0.25, 0.8309], ["S", "2e", 0.0796, 0.25, 0.3615], ["S", "2e", 0.5634, 0.25, 0.3606], ["S", "2e", 0.7634, 0.25, 0.9384]], "relaxed_in": "r²SCAN+rVV10", "starting_structure": "a calculated one from the Alexandria database"}, "ground_state": {"method": "r²SCAN+rVV10", "program": "dft", "energy_above_hull_meV_per_atom": 103, "magnetic_order": "none"}, "notes_on_the_results": {"notes": ["Without the coupling, neither edge is a threefold level that lies clear of the other bands, so no split-off energy is given.", "The remaining notes are on the crystal's structure and ground state.", "In r²SCAN+rVV10, a gap as narrow as this crystal's is often half the real one, or less."]}, "run_times": {"this_property": ["r²SCAN single point, 2 runs (12 atoms): 12 s (48 k-points) and 27 s (168 k-points) on 4 vCPUs (Intel Xeon).", "r²SCAN single point with band energies (12 atoms, 100 k-points, bands at 169 k-points): 16 s on 16 vCPUs (Intel Xeon).", "r²SCAN single point with band energies, 2 runs (12 atoms, 100 k-points): 16 s (bands at 10 k-points) and 29 s (bands at 16 k-points) on 4 vCPUs (Intel Xeon).", "r²SCAN+SOC single point with band energies (12 atoms, 60 k-points, with a search for the band edges over many further k-points): 14 s on 16 vCPUs (Intel Xeon).", "Together these used 14 vCPU-minutes."]}}